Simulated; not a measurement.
{"formula": "C6H4Ag2N2O5", "space_group": "P2_1/c", "property": "point defect", "of": {"defect": "O vacancy", "site": ["O", "4e", 0.1827, 0.5153, 0.2465]}, "method": {"name": "DD-RSH-CAM supercell at one k-point, with the atoms held where r²SCAN+rVV10 left them after a search in PBEsol, and corrected for its size", "program": "VASP 6.6.1, with our DFT code for the band gap and the permittivities, and pydefect 0.10.1 for the correction", "known_error": "Seven anion vacancies' levels were 0.2 eV from measured ones on average."}, "notes": ["Charges from +2 to −2 were calculated, in a supercell of 228 atoms whose images lie 12.1 Å apart. There, at one mean-value k-point, away from Γ, VASP relaxed 15 defect structures with PBEsol, and then, with r²SCAN+rVV10, the best at each charge that the defect held. A relaxation stops, often at its first step in the second functional, once it is predicted to gain under 4 meV more in the first or 8 meV in the second, and that gain is counted. One that runs out of steps may have up to 50 meV left. The size correction (after Kumagai and Oba) uses a static permittivity taken as 5.9 to 6.5 by axis. In our DFT code's perturbation theory with r²SCAN a polar vibration is too near zero in frequency to fix the permittivity, and that vibration is taken as real and very soft. Of three sites it is on the one that is lowest at a charge of 0, by 0.38 and 0.44 eV in PBEsol. Its other charges were started only there, and on another site its levels may differ. Of the five sites that O has, only three were calculated.", "In our tests on nine oxides of Zn, Cd or main-group metals, DD-RSH-CAM's gap was always wider than the measured one, by 0.7 eV on average. So this gap may be too wide, and levels may lie nearer one edge or both than is given.", "The remaining notes are on the crystal's structure and ground state.", "r²SCAN+rVV10 puts Cu's and Ag's filled d levels too high, so such a compound's gap is typically 0.6 to 1.1 eV too narrow, and can close."], "caution": "Some of these results are doubtful; see the notes after them.", "values": {"host_band_gap_eV": 4.85, "stable_charges": [0], "further_charges_may_be_stable": true, "transition_levels": []}, "structure": {"cell": {"a": 7.328, "b": 15.986, "c": 7.134, "beta": 113.2}, "sites": [["Ag", "4e", 0.0212, 0.1107, 0.4673], ["Ag", "4e", 0.2587, 0.604, 0.8402], ["C", "4e", 0.0412, 0.1891, 0.9873], ["C", "4e", 0.2276, 0.2194, 0.1588], ["C", "4e", 0.352, 0.0697, 0.2712], ["C", "4e", 0.3712, 0.1639, 0.285], ["C", "4e", 0.4225, 0.1697, 0.8276], ["C", "4e", 0.4347, 0.7247, 0.5473], ["O", "4e", 0.0121, 0.1112, 0.9759], ["O", "4e", 0.0681, 0.7423, 0.6337], ["O", "4e", 0.1827, 0.5153, 0.2465], ["O", "4e", 0.2732, 0.0374, 0.3819], ["O", "4e", 0.424, 0.0315, 0.1638], ["N", "4e", 0.255, 0.1981, 0.6834], ["N", "4e", 0.4616, 0.6927, 0.068], ["H", "4e", 0.1632, 0.5072, 0.372], ["H", "4e", 0.3259, 0.5241, 0.2868], ["H", "4e", 0.2993, 0.7031, 0.4263], ["H", "4e", 0.442, 0.1026, 0.8461]], "relaxed_in": "r²SCAN+rVV10", "starting_structure": "a measured one from the Crystallography Open Database"}, "ground_state": {"method": "r²SCAN+rVV10", "program": "our DFT code", "energy_above_hull_meV_per_atom": 235, "magnetic_order": "none"}, "notes_on_the_results": {"notes": ["VASP then ran DD-RSH-CAM on one of the defect's structures and on the perfect cell, with the atoms held. Those are the states that were stable in r²SCAN or might become so, and the hybrid hasn't tested any other charge. The valence-band top is the perfect cell's highest level, moved by r²SCAN's step from its k-point to the true top, and the gap of 4.8 eV is DD-RSH-CAM's by our DFT code. DD-RSH-CAM's share of exact exchange falls from 100% at short range to 28% at long range, which is the inverse of the crystal's electronic permittivity, and is half way between at 0.4 Å.", "The defect seems to be neutral at every Fermi level, with no level found in the gap. No positive state was found to be stable in the gap. No negative state was found to be stable in the gap.", "Counting from the valence-band top, the study from r²SCAN+rVV10's energies, in HSE06's gap of 2.9 eV, has no level in the gap.", "At a charge of 0, its 2 nearest H (at first 0.98 Å away) move about 0.5 Å inwards, and two H have formed a bond of 0.76 Å.", "At a charge of 0, DD-RSH-CAM leaves a force of 0.9 eV/Å, net of any in the perfect cell, on an atom, so that state might gain up to some tenths of an eV by relaxing.", "The study in r²SCAN has these doubts, which the hybrid hasn't tested. A separate search, for the crystal's doping limits, found this defect lower, with a formation energy at the valence-band top of −0.42 eV at a charge of +2 and 0.12 eV at +1, though perhaps on another site. So a stable charge or a level may be missing or wrong here.", "The remaining notes are on the crystal's structure and ground state.", "Its volume ends 7% smaller than in the measured structure from which it began."]}, "run_times": {"this_property": ["Our DFT code, r²SCAN DFPT permittivity and Born charges with their ground state (76 atoms, 20 k-points, further k-points of its own for the field's response): 3.4 min on 16 vCPUs (Intel Xeon).", "Our DFT code, RPA@r²SCAN dielectric matrix at one q-point with its ground state (76 atoms, 2 k-points, 3,205 empty bands, 100 eV screening cutoff): 7.5 min on 16 vCPUs (AMD EPYC).", "Our DFT code, DD-RSH-CAM single point (76 atoms, 12 k-points): 4.9 min on 32 vCPUs (AMD EPYC).", "Our DFT code, DD-RSH-CAM's screened stand-in single point with band energies (76 atoms, 12 k-points, bands at 3 k-points): 8.2 min on 32 vCPUs (Intel Xeon).", "Our DFT code, r²SCAN single point, 2 runs (76 atoms): 12 s (16 k-points) and 37 s (60 k-points) on 16 vCPUs (AMD EPYC).", "Our DFT code, r²SCAN single point with band energies, 3 runs (76 atoms): from 24 s (24 k-points, bands at 4 k-points) to 32 s (16 k-points, bands at 49 k-points) on 16 vCPUs (AMD EPYC), summing to 81 s.", "Our DFT code, HSE06 single point with band energies (76 atoms, 12 k-points, bands at 2 k-points): 6.3 min on 32 vCPUs (AMD EPYC).", "Our DFT code, r²SCAN DFPT Γ-point phonons, permittivity and Born charges with their ground state (76 atoms, 20 k-points, further k-points of its own for the field's response): 24 min on 16 vCPUs (AMD EPYC).", "Our DFT code, r²SCAN DFPT Γ-point phonons with their ground state (76 atoms, 84 k-points): 37 min on 16 vCPUs (Intel Xeon).", "pydefect, finite-size charge corrections, 10 runs: 3 to 4 s each on 4 vCPUs (AMD EPYC), summing to 34 s.", "Its runs, timed or not, include those on the perfect crystal, and the semilocal search for the defect's structures."]}}